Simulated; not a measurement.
{"formula": "NH4KI2", "space_group": "I4_1/amd", "property": "relaxed structure and formation energy", "method": {"name": "r²SCAN", "program": "dft", "known_error": "On compounds other than oxides and halides in our tests, it missed measured formation enthalpies by 0.06 eV per atom and volumes by 1.6% on average. Its competing phases and elements may have used any of our builds. Put on one zero, their energies agreed within 0.13 meV per atom in nine of ten, but about one magnetic run in fifty ended in another state."}, "notes": ["A learned potential took the relaxation's first steps, and DFT finished it. No distortion of lower symmetry was looked for, except any that an order of spins or orbitals brings, so the crystal may be unstable against one.", "The values with spin–orbit coupling rest on a further run, with no atom moved. All the others leave it out.", "The hull is built from a list of measured and predicted phases of these elements, in the same method. Most of those were relaxed by a learned potential and then loosely by DFT, which in a few left the potential's cell as it was.", "The formation energy leaves out zero-point energy, which matters with so much hydrogen, and in our tests those of compounds rich in N–H bonds lay 0.06 to 0.19 eV per atom below their measured enthalpies.", "The formation energy is relative to bcc K, N₂ molecules, H₂ molecules and solid I₂.", "Our list of phases has no other structure of this formula, so none was compared.", "The gap in r²SCAN is typically 20 to 30% too narrow, by our tests.", "With spin–orbit coupling a gap in r²SCAN is usually too narrow, so it needn't be nearer the real one than the gap without."], "values": {"formation_energy_eV_per_atom": -0.771, "energy_above_hull_meV_per_atom": 17, "cohesive_energy_eV_per_atom": 2.96, "band_gap_eV": 4.29, "gap_is_direct": true, "least_direct_gap_eV": 4.29, "density_g_per_cm3": 2.78, "volume_Å3_per_atom": 23.2, "magnetic_order": "none", "formation_energy_with_spin_orbit_eV_per_atom": -0.764, "band_gap_with_spin_orbit_eV": 3.98, "least_direct_gap_with_spin_orbit_eV": 3.98, "dimensions_of_bonding": 3, "is_polar": false, "nearest_neighbours_Å": {"N–H": 1.02, "H–I": 2.8, "K–I": 3.58}, "neighbours": {"K": "6 I (4 at 3.58 and 2 at 3.61 Å) [KI₆ octahedron]", "N": "4 H at 1.02 Å", "H": "1 N at 1.02 Å, facing 1 I at 2.80 Å (N–H···I 133°)", "I": "2 H at 2.80 Å (bonded to other atoms) and 3 K (2 at 3.58 and 1 at 3.61 Å)"}, "lowest_mixture_of_other_formulas": [{"formula": "NH4I", "space_group": "P4/nmm", "share_of_atoms": 0.75, "formation_energy_eV_per_atom": -0.481, "structure_is_from": "the Materials Project"}, {"formula": "KI", "space_group": "Fm-3m", "share_of_atoms": 0.25, "formation_energy_eV_per_atom": -1.71, "structure_is_from": "the Materials Project"}], "energy_above_that_mixture_meV_per_atom": 17}, "structure": {"origin_choice": 2, "cell": {"a": 7.162, "c": 14.474}, "sites": [["K", "4a", 0, 0.75, 0.125], ["N", "4b", 0, 0.25, 0.375], ["H", "16h", 0, 0.1322, 0.4151], ["I", "8e", 0, 0.25, 0.1241]], "relaxed_in": "r²SCAN", "before_relaxation": {"source": "a calculated one from the Alexandria database", "space_group": "I4_1/amd", "origin_choice": 2, "cell": {"a": 7.208, "c": 14.667}, "sites": [["K", "4a", 0, 0.75, 0.125], ["N", "4b", 0, 0.25, 0.375], ["H", "16h", 0, 0.1316, 0.4148], ["I", "8e", 0, 0.25, 0.1255]]}}, "notes_on_the_results": {"notes": ["No moments survive from a start with parallel spins.", "The band gap is direct, at Γ."]}, "run_times": {"relaxation_and_ground_state": ["The learned potential PET-MAD, first guess at the structure, which DFT may not use (16 atoms): 10 s on 4 vCPUs (AMD EPYC).", "r²SCAN single point, 2 runs (16 atoms): 7 s (16 k-points) and 16 s (32 k-points, spin-polarised) on 4 vCPUs (Intel Xeon).", "r²SCAN relaxation (16 atoms, 32 k-points, 5 steps): 13 s on 4 vCPUs (Intel Xeon).", "r²SCAN relaxation (16 atoms, 147 k-points, 2 steps): 8 s on 16 vCPUs (Intel Xeon).", "r²SCAN single point with band energies (16 atoms, 32 k-points, bands at 40 k-points): 9 s on 16 vCPUs (Intel Xeon).", "r²SCAN single point with band energies (16 atoms, 32 k-points, bands at 3 k-points): 12 s on 4 vCPUs (Intel Xeon).", "r²SCAN+SOC single point with band energies, 2 runs (16 atoms, 16 k-points): 7 s (with a search for the band edges over many further k-points) and 8 s (bands at 7 k-points) on 16 vCPUs.", "Together these used 12 vCPU-minutes."]}}